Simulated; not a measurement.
{"formula": "PtS2", "space_group": "R-3m", "property": "band gap", "method": {"name": "HSE06, without phonons or spin–orbit coupling, but for the values that name the coupling", "program": "dft", "known_error": "In our tests on nine compounds of Pd, Pt or Ir without moments, none an oxide, fluoride or chloride, HSE06 missed the measured gap by 0.3 eV on average, either way."}, "notes": ["HSE06's band edges were sought on its k-mesh, at points where the ground state's bands lie at or near their edges, and where its own levels pointed to a narrower gap. So a place that symmetry doesn't fix is usually taken from those bands, and is only rough.", "The change that spin–orbit coupling makes to the gap is from HSE06 made self-consistent with it.", "Coordinates of k are in the reciprocal axes of the conventional cell."], "values": {"band_gap_eV": 1.76, "gap_type": "indirect", "valence_top_at": "near k = (0, 0.12, 0.25)", "conduction_bottom_at": "near k = (0.25, 0.25, 0)", "least_direct_gap_eV": 2.01, "least_direct_gap_at": "near k = (0.23, 0, 0.9)", "band_gap_with_spin_orbit_eV": 1.81, "least_direct_gap_with_spin_orbit_eV": 2.06}, "measured": ["Measured on PtS2 (P-3m1): band gap 0.95 eV (layer-type structure).", "Measured on PtS2 (P-3m1): band gap 0.7 eV (powder, quoted from Hulliger)."], "structure": {"cell": {"a": 3.529, "c": 16.569}, "sites": [["Pt", "3a", 0, 0, 0], ["S", "6c", 0, 0, 0.2583]], "relaxed_in": "r²SCAN+rVV10", "starting_structure": "a calculated one from the Open Quantum Materials Database"}, "ground_state": {"method": "r²SCAN+rVV10", "program": "dft", "energy_above_hull_meV_per_atom": 9, "band_gap_eV": 1.15, "band_gap_with_spin_orbit_eV": 1.17, "magnetic_order": "none"}, "notes_on_the_results": {"notes": ["The remaining notes are on the crystal's structure and ground state.", "The crystal lies 9 meV per atom above another structure of this formula, a measured one (COD 1541044) in space group P-3m1."]}, "run_times": {"this_property": ["HSE06 single point with band energies, 3 runs (3 atoms): from 5 s (64 k-points, bands at 3 k-points) to 11 s (256 k-points, bands at 1 k-point) on 16 vCPUs (AMD EPYC), summing to 27 s.", "HSE06+SOC single point with band energies (3 atoms, 64 k-points, bands at 3 k-points): 20 s on 16 vCPUs (Intel Xeon).", "Together these used 13 vCPU-minutes."]}}